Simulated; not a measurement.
{"formula": "La3Pd4Ge2Si2", "space_group": "Immm", "property": "Bader charges", "method": {"name": "r²SCAN, with Bader's analysis of the density", "program": "our DFT code", "known_error": "In our tests on over 100 crystals, our DFT code's and VASP's mean charges of an element differed by 0.01 e in the median, and by about 0.3 e at most, in perchlorates, where our DFT code's match a calculation with all the electrons."}, "notes": ["Sites are numbered by element in the order of the structure's list, and are given only where an element's atoms differ by 0.05 e or more.", "A Bader charge is not an oxidation state: in a salt it's usually smaller, and in an alloy it also counts how the atoms share the space.", "Our own script averages the atoms' charges, and gives any maximum of the density on a bond between two like atoms of a non-metal or metalloid to those atoms.", "Electrons between the atoms, as in an electride, count as an atom's unless the density has a maximum there."], "structure": {"cell": {"a": 4.294, "b": 4.328, "c": 24.888}, "sites": [["La", "2a", 0, 0, 0], ["La", "4j", 0.5, 0, 0.3528], ["Pd", "4i", 0, 0, 0.2486], ["Pd", "4j", 0.5, 0, 0.0943], ["Ge", "4j", 0.5, 0, 0.1959], ["Si", "4i", 0, 0, 0.4516]], "relaxed_in": "r²SCAN", "starting_structure": "a calculated one from the Open Quantum Materials Database"}, "values": {"mean_charges_e": {"La": 1.6, "Pd": -0.84, "Ge": -0.16, "Si": -0.56}, "charges_of_unlike_sites_e": {"Pd1": -0.61, "Pd2": -1.06}, "mean_basin_volumes_Å3": {"La": 21.9, "Pd": 21.6, "Ge": 17.9, "Si": 21.6}}, "ground_state": {"method": "r²SCAN", "program": "our DFT code", "energy_above_hull_meV_per_atom": 35, "magnetic_order": "none"}, "run_times": {"this_property": ["Our DFT code, r²SCAN single point with Bader charges (11 atoms, 400 k-points): 53 s on 4 vCPUs (AMD EPYC)."]}}